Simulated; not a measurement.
{"fragment": "Al(N(CH3)2)2(dmap)", "formula": "AlC9H24N3O", "abbreviations": {"dmap": "1-dimethylamino-2-propoxide, C5H12NO"}, "face": "NiAl(110)", "about": "Part of a network of reactions for the thermal atomic layer deposition of NiAl on itself. The slab was cut from the crystal at rev-vdW-DF2's lattice (a = 2.881 Å), and is 6.2 Å thick, with its lowest 50% of atoms held and Al and Ni outermost. In rev-vdW-DF2 it had the lowest surface energy of 8 endings of 5 low-index faces that aren't polar, each in its smallest cell, at chemical potentials midway between those of the film's equilibria with its two neighbouring solids. In rev-vdW-DF2's tests of this slab with Cl, CO and an adatom, a finer k-mesh than the energies' moved an energy of adsorption by up to 0.02 eV (1.2%), a wider cell (where the site was the same) by 0.01 eV (1.1%), and more held layers by 0.04 eV (2.9%), where the percentages are of those energies' mean size.", "method": "Plane-wave PAW DFT. rev-vdW-DF2 made the structures and vibrations, from starts that learned potentials proposed, and r²SCAN+rVV10, optB88-vdW and RPBE are single points on those structures. optB88-vdW is close kin to rev-vdW-DF2, so their agreement shows little, and RPBE has no dispersion, so it binds large fragments too weakly. A star marks what is adsorbed. Each fragment is alone in its cell on a clean face, where a film that grows is crowded and rough. Energies are electronic, with no zero-point energy unless they say so. The slab is Al56Ni56, with its lowest 56 atoms held, in a cell of 1.64 nm² by 25 Å, with a dipole correction. Its k-mesh is 2×2 shifted for structures and 3×3 for energies, which are extrapolated from a Gaussian smearing of 0.2 eV. Each energy had a search for lower electronic states. rev-vdW-DF2's also tested for a magnet, and the other methods have spin only where it found one. Free molecules and solids were relaxed in rev-vdW-DF2 too, in cells and meshes of their own, and each method has one cutoff for them and the slab. Atoms count as bonded within 1.22 times the sum of their covalent radii plus 0.1 Å, and hollows of different stacking aren't told apart. Wavenumbers are with the slab held still, so by the reduced mass the stretch of a bond to one of its atoms is too low, by up to about half where that atom is much the lighter.", "search": "The learned potential PET-MAD relaxed 112 starts, which were made by docking it at random sites. It then tried 96 changes to the lowest. Another learned potential relaxed 144 more starts. DFT relaxed 5 of the proposed structures. Its state came from none of those searches' starts, but from a second search or a saddle's descent.", "known_errors": ["Against 9 binding energies of H, O and small molecules on Ru, Rh and Ir, derived from measurements, the mean absolute error was 0.33 eV (29% of the mean size) in rev-vdW-DF2, 0.49 (43%) in r²SCAN+rVV10, 0.33 (29%) in optB88-vdW and 0.29 (25%) in RPBE. In rev-vdW-DF2, all of them were too strong. RPBE's error is mostly that of NH₃ and two alkanes, which it binds too weakly or not at all. In rev-vdW-DF2, 7 differences between them of over 0.2 eV (0.61 on average) were 25% off, and 100% had the right sign. So rev-vdW-DF2 missed our pass mark (0.2 eV and 25%, with differences under 50% off and 85% right in sign). Trends between faces are barely tested. No measured case had a halogen, a precursor or a large ligand, or was on Mo or a compound.", "In all 26 whole reactions that were checked against tabulated enthalpies (of metal halides, carbonyls and RuO₄), all four methods put the way from the gaseous precursor to the film too far uphill, by a mean 1.6 to 1.9 eV a molecule (47% to 57% of the mean size). Their spread doesn't show this error, and how it's shared among the steps is unknown.", "A random 75 early fragments were searched again, about three times as hard and from another seed. In rev-vdW-DF2 that found a state over 0.1 eV lower (3% of a mean formation energy) in 6 of them, by at most 0.8 eV. The larger ones among them had had about 50 to 65 starts on PET-MAD, where later ones have 112."], "first_starts_that_became_something_else_on_PET-MAD": {"Al(N(CH3)2)(dmap)* + N(CH3)2*": 1}, "adsorption_energy_eV": {"reaction": "Al(N(CH3)2)2(dmap)(g) → Al(N(CH3)2)2(dmap)*", "rev-vdW-DF2": -2.52, "r²SCAN+rVV10": -2.67, "optB88-vdW": -2.67, "RPBE": -0.25, "range": "2.42 eV, 119% of their mean size (0.15 eV without RPBE)", "signs": "agree"}, "formation_energy_eV": {"reaction": "Al(solid) + 9 CH4(g) + H2O(g) + 3 NH3(g) → Al(N(CH3)2)2(dmap)* + 11.5 H2(g)", "rev-vdW-DF2": 3.79, "r²SCAN+rVV10": 4.61, "optB88-vdW": 3.22, "RPBE": 8.67, "range": "5.45 eV, 107% of their mean size (1.39 eV without RPBE)", "signs": "agree"}, "desorption": {"about": "Whole, by detailed balance with an ideal gas, assuming that every collision sticks with no barrier, on 15 sites a nm². It may react sooner. The adsorbate's atoms vibrate harmonically on a rigid slab, with imaginary modes and those under 50 cm⁻¹ raised to that, which understates the entropy of what is loosely bound.", "°C": [200, 300, 400], "rev-vdW-DF2_zero_point_change_on_adsorbing_eV": 0.06, "free_energy_of_adsorption_at_10_Pa_eV": {"rev-vdW-DF2": [-0.81, -0.46, -0.12], "r²SCAN+rVV10": [-0.96, -0.62, -0.27], "optB88-vdW": [-0.96, -0.62, -0.28]}, "log10_rate_constant_per_s": {"rev-vdW-DF2": [-4.9, -0.4, 2.7], "r²SCAN+rVV10": [-6.5, -1.7, 1.6], "optB88-vdW": [-6.5, -1.7, 1.6], "range": [1.6, 1.3, 1.1]}, "unbound_at_this_structure_or_too_weakly_bound_for_a_rate_in": ["RPBE"]}, "in_rev-vdW-DF2": {"bonded": "Al to 2 Al and 1 Ni; N to 1 Al (×3)", "bonds_to_the_slab_Å": {"Al1–Ni(s)": [2.36], "Al1–Al(s)": [2.88, 2.93], "N12–Al(s)": [2.25], "N25–Al(s)": [2.07], "N34–Al(s)": [2.08]}, "own_bonds_Å": {"C2–C6": 1.52, "Al1–O8": 1.75, "C6–O8": 1.41, "C6–C9": 1.54, "C9–N12": 1.5, "N12–C13": 1.49, "N12–C17": 1.48, "Al1–N25": 1.97, "C21–N25": 1.48, "N25–C26": 1.48, "Al1–N34": 1.98, "C30–N34": 1.48, "N34–C35": 1.48}, "bader_charge_e": -0.4, "bader_charges_e": {"Al1": 2.3, "C2": 0.02, "C6": 0.55, "O8": -1.35, "C9": 0.28, "N12": -1.08, "C13": 0.28, "C17": 0.29, "C21": 0.29, "N25": -1.47, "C26": 0.29, "C30": 0.29, "N34": -1.47, "C35": 0.3}, "work_function_eV": {"clean": 4.87, "with_it": 3.73}, "d_band_centre_of_the_bonded_atoms_when_clean_eV": -1.54, "largest_move_of_a_slab_atom_Å": 0.37, "wavenumbers_cm-1": "59 66 73 76 90 126 131 145 158 162 172 188 189 195 201 210 229 231 248 256 261 267 276 302 306 321 342 358 363 371 412 430 435 453 480 494 506 523 674 817 855 875 877 885 956 974 1008 1015 1018 1069 1074 1077 1079 1084 1086 1092 1114 1136 1139 1150 1165 1198 1200 1211 1252 1271 1304 1337 1356 1378 1382 1383 1404 1405 1410 1411 1417 1418 1422 1428 1428 1429 1431 1434 1436 1443 1444 1450 1453 1462 2559 2878 2888 2892 2898 2902 2904 2910 2941 2945 2946 2961 2965 2983 2986 2989 2996 2997 3002 3012 3015 3016 3023 3043", "poses_and_their_eV_above_it_on_the_structures_mesh": [["Al to 2 Al and 1 Ni; N to 1 Al (×3)", 0.0], ["Al to 2 Al and 1 Ni; O to 1 Al; N to 1 Al (×2)", 0.23], ["Al to 2 Al and 1 Ni; O to 1 Al; N to 1 Al (×2)", 0.36], ["Al to 2 Al and 1 Ni; O to 1 Al; N to 1 Al", 0.46], ["Al to 3 Al and 1 Ni; O to 1 Al; N to 1 Al (×2)", 0.48]], "structure_Å": "Al1 0.00 0.00 2.08; C2 -2.18 -2.72 3.89; H3 -1.23 -3.24 3.67; H4 -2.15 -2.40 4.94; H5 -2.99 -3.45 3.77; C6 -2.32 -1.51 2.98; H7 -2.37 -1.88 1.91; O8 -1.21 -0.68 3.15; C9 -3.58 -0.65 3.21; H10 -3.38 0.34 2.78; H11 -3.73 -0.51 4.30; N12 -4.89 -1.08 2.61; C13 -5.89 -0.09 3.06; H14 -5.98 -0.11 4.16; H15 -5.59 0.92 2.73; H16 -6.87 -0.32 2.60; C17 -5.31 -2.41 3.10; H18 -5.23 -2.47 4.20; H19 -6.36 -2.58 2.81; H20 -4.71 -3.20 2.62; C21 -1.32 2.39 3.06; H22 -1.38 3.50 3.04; H23 -1.32 2.04 4.10; H24 -2.21 2.01 2.55; N25 -0.09 1.95 2.36; C26 1.05 2.63 3.01; H27 1.99 2.41 2.48; H28 1.15 2.33 4.06; H29 0.91 3.73 2.97; C30 1.54 -2.20 3.07; H31 2.47 -2.80 3.00; H32 1.27 -2.06 4.12; H33 0.75 -2.77 2.57; N34 1.74 -0.89 2.40; C35 2.84 -0.20 3.11; H36 3.10 0.74 2.61; H37 2.56 0.02 4.16; H38 3.74 -0.83 3.12; Al(s) 2.11 -1.07 0.36; Al(s) -0.20 2.26 0.31; Ni(s) -0.22 -0.24 -0.25; Al(s) -4.91 -1.07 0.36"}, "run_times": ["a search for a fragment's poses with the learned potential PET-MAD (150 atoms): 1,459 s on 16 vCPUs (Intel Xeon).", "relaxations with a learned potential, and not DFT (150 atoms): 31 s on one shared H100.", "rev-vdW-DF2 relaxation of a slab, 6 runs (112 to 150 atoms): 39 to 777 s each on 16 vCPUs (AMD EPYC, Intel Xeon).", "rev-vdW-DF2 single point on a slab, with a search for lower electronic states, 3 runs (112 to 150 atoms): 30 to 417 s each on 16 vCPUs (AMD EPYC).", "r²SCAN+rVV10 single point on a slab, with a search for lower electronic states, 2 runs (112 to 150 atoms): 181 to 416 s each on 16 vCPUs (AMD EPYC).", "optB88-vdW single point on a slab, with a search for lower electronic states, 2 runs (112 to 150 atoms): 49 to 129 s each on 16 vCPUs (AMD EPYC).", "RPBE single point on a slab, with a search for lower electronic states, 2 runs (112 to 150 atoms): 39 to 122 s each on 16 vCPUs (AMD EPYC).", "rev-vdW-DF2 force constants of an adsorbate by finite differences in the DFT code, 7 runs (150 atoms): 766 to 2,761 s each on 16 vCPUs (AMD EPYC, Intel Xeon)."]}